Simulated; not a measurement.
{"formula": "Co3Si4", "space_group": "Pnma", "property": "plasma frequency and Fermi velocity", "method": {"name": "r²SCAN", "program": "The DFT code and BoltzTraP2 26.3.1", "known_error": "In our tests on 28 metals, its plasma frequencies missed the measured ones by 13% in the median and were mostly too high, most of all in the magnets Fe and FeSn, at 1.7 and 2.6 times the measured."}, "notes": ["BoltzTraP2 interpolated the bands from 128 irreducible k-points. The sums over the Fermi surface are at 300 K, without spin–orbit coupling. The plasma frequency is Drude's, unscreened. All electrons are taken to have one mean free path λ, which isn't calculated. Correlations that make electrons heavier are left out.", "The remaining notes are on the crystal's structure and ground state.", "r²SCAN puts the magnetic metals Cr, Fe and Co too low in energy beside many of their compounds, so one that has been made can seem unstable, most of all where that element is among its competing phases."], "structure": {"cell": {"a": 17.732, "b": 3.462, "c": 5.426}, "sites": [["Co", "4c", 0.0335, 0.25, 0.1838], ["Co", "4c", 0.1758, 0.25, 0.9982], ["Co", "4c", 0.3228, 0.25, 0.118], ["Si", "4c", 0.1454, 0.25, 0.3879], ["Si", "4c", 0.2672, 0.25, 0.7119], ["Si", "4c", 0.4092, 0.25, 0.4355], ["Si", "4c", 0.4495, 0.25, 0.9814]], "relaxed_in": "r²SCAN", "starting_structure": "a guess, made by putting other elements into another crystal's structure, and relaxing or resizing it with learned potentials"}, "values": {"plasma_frequency_eV": 3.07, "rms_fermi_velocity_1e5_m_per_s": 5.52, "resistivity_times_mean_free_path_1e-16_ohm_m2": 29.2, "lowest_plasma_frequency_eV": 1.88, "highest_plasma_frequency_eV": 4.22, "resistivity_times_mean_free_path_along_best_axis_1e-16_ohm_m2": 15.4, "resistivity_times_mean_free_path_along_worst_axis_1e-16_ohm_m2": 80.8}, "ground_state": {"method": "r²SCAN", "program": "dft", "energy_above_hull_meV_per_atom": 76, "magnetic_order": "none"}, "notes_on_the_results": {"notes": ["The plasma frequency is 4.22 eV along b, 2.63 along c and 1.88 along a, with a root mean square of 3.07. On their own k-mesh, these sums have 0.14 states per eV and atom at the Fermi level.", "The resistivity times λ is 15.4 × 10⁻¹⁶ Ω m² along b, 39.4 along c and 80.8 along a, with a harmonic mean of 29.2."]}, "run_times": {"this_property": ["r²SCAN single point with band energies, 3 runs (28 atoms, 144 k-points): from 25 s (bands at 128 k-points) to 54 s (bands at 320 k-points) on 16 vCPUs, summing to 1.9 min.", "BoltzTraP2, band interpolation and Boltzmann transport, 2 runs (28 atoms, 9 bands): 4 s (55 irreducible k-points) and 5 s (128 irreducible k-points) on 4 vCPUs (Intel Xeon).", "Together these used 32 vCPU-minutes."]}}